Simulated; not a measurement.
{"formula": "C22H22O4", "space_group": "P-1", "property": "orbital make-up of the electronic states", "method": {"name": "r²SCAN+rVV10, with Löwdin's projections of the states", "program": "our DFT code", "known_error": "In our tests on 61 crystals, our DFT code and VASP agreed within 0.05 eV on a centre and 1 point on a share nine times in ten, but another choice of orbitals often changes a share by 10 to 60% of itself, and typically moves a centre by 0.1 eV, or by 0.3 for an early metal's d and 0.7 for a metal's p."}, "notes": ["Our DFT code projects the states on free atoms' orbitals, made orthogonal by Löwdin's method, and our own script averages over energy, so counts and shares are approximate.", "A shell's centre is the mean energy of the middle 80% of its filled states, over all its element's atoms, and its marks are the means around their 10% and 90% points. Its count includes its share of the bonds, so a formally empty shell has one too.", "What a shell has below the lowest energy that is counted, as in the 2s bands of N, O and F, is left out, so its count can be short.", "Energies are from the valence-band top, and states are counted down to −12 eV. A shell may have gaps between its marks, so its centre is a mean and needn't be a level. Weight in a distant band can pull a mark far out, and the centre too.", "The shares of the highest filled and the lowest empty state are means over any states that are degenerate with them. Those within 0.3 eV can differ, since a flatter band nearby can outweigh that state.", "The rest of the states lies in shells that aren't named, such as most elements' outer s, or in no orbital, as between the atoms.", "The remaining notes are on the crystal's structure and ground state.", "In a crystal of molecules, the gap in r²SCAN+rVV10 was typically 35 to 45% narrower than by G₀W₀ in our tests."], "values": {"filled_shells": {"C 2p": {"electrons_per_atom": 2.8, "centre_eV": -4.62, "lower_mark_eV": -8.9, "upper_mark_eV": -0.9}, "H 1s": {"electrons_per_atom": 0.7, "centre_eV": -5.32, "lower_mark_eV": -9.7, "upper_mark_eV": -2.4}, "O 2p": {"electrons_per_atom": 4.4, "centre_eV": -3.97, "lower_mark_eV": -7.8, "upper_mark_eV": -1.1}}, "shares_within_0.3_eV_of_the_valence_band_top_percent": {"C 2p": 88, "H 1s": 9, "O 2p": 2}, "shares_within_0.3_eV_of_the_conduction_band_bottom_percent": {"C 2p": 78, "O 2p": 19, "H 1s": 1, "the rest": 3}, "shares_of_the_highest_filled_state_percent": {"C 2p": 89, "H 1s": 8, "O 2p": 2}, "shares_of_the_lowest_empty_state_percent": {"C 2p": 78, "O 2p": 19, "H 1s": 1, "the rest": 3}}, "structure": {"cell": {"a": 5.301, "b": 7.18, "c": 11.591, "alpha": 102.64, "beta": 93.18, "gamma": 101.87}, "sites": [["C", "2i", 0.0556, 0.3005, 0.0559], ["C", "2i", 0.0757, 0.4596, 0.2638], ["C", "2i", 0.0854, 0.1332, 0.7388], ["C", "2i", 0.1159, 0.02, 0.4709], ["C", "2i", 0.1306, 0.9714, 0.3527], ["C", "2i", 0.1874, 0.4354, 0.1575], ["C", "2i", 0.1714, 0.6478, 0.728], ["C", "2i", 0.181, 0.2818, 0.9426], ["C", "2i", 0.1896, 0.8091, 0.9365], ["C", "2i", 0.3016, 0.7828, 0.8301], ["C", "2i", 0.293, 0.6185, 0.6136], ["H", "2i", 0.1809, 0.568, 0.341], ["H", "2i", 0.2098, 0.4738, 0.5563], ["H", "2i", 0.2488, 0.4259, 0.9241], ["H", "2i", 0.2928, 0.0954, 0.5281], ["H", "2i", 0.3176, 1.0041, 0.3193], ["H", "2i", 0.2935, 0.9138, 0.015], ["H", "2i", 0.3486, 0.2154, 0.9466], ["H", "2i", 0.3762, 0.5266, 0.1546], ["H", "2i", 0.2623, 0.7275, 0.5643], ["H", "2i", 0.5018, 0.6336, 0.6298], ["H", "2i", 0.4951, 0.8669, 0.8265], ["O", "2i", 0.0042, 0.8361, 0.1539], ["O", "2i", 0.3116, 0.1891, 0.7243]], "relaxed_in": "r²SCAN+rVV10", "starting_structure": "a measured one from the Crystallography Open Database"}, "ground_state": {"method": "r²SCAN+rVV10", "program": "our DFT code", "energy_above_hull_meV_per_atom": 182, "magnetic_order": "none"}, "notes_on_the_results": {"notes": ["The remaining notes are on the crystal's structure and ground state.", "Its volume ends 9% smaller than in the measured structure from which it began. The calculation leaves out thermal and zero-point expansion."]}, "run_times": {"this_property": ["Our DFT code, r²SCAN+rVV10 single point with density of states (48 atoms, 60 k-points, 440-point k-mesh for the density of states): 75 s on 16 vCPUs (AMD EPYC)."]}}